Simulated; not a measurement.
{"formula": "BiSb2Te3", "space_group": "P-3m1", "property": "pair of antisites", "of": {"defect": "Bi and Sb on each other's sites", "charge": 0}, "method": {"name": "r²SCAN+rVV10 supercell, relaxed in a fixed cell", "program": "dft", "known_error": "It wasn't checked against measurement; in our tests larger cells changed it by up to 0.52 eV, and may change it by more where the two atoms aren't neighbours or leave their sites."}, "notes": ["Two nearby atoms of unlike elements, from among Bi, Sb and Te, were exchanged in a supercell of 84 atoms that repeats every 11.5 Å, and all atoms were relaxed in the fixed cell.", "An element's sites are numbered in the order in which the structure lists them.", "The values leave out spin–orbit coupling."], "caution": "The crystal's structure or ground state is in some doubt; see the notes after the results.", "structure": {"cell": {"a": 4.34, "c": 24.476}, "sites": [["Bi", "2c", 0, 0, 0.1322], ["Sb", "2d", "1/3", "2/3", 0.2963], ["Sb", "2d", "1/3", "2/3", 0.5309], ["Te", "2c", 0, 0, 0.3647], ["Te", "2d", "1/3", "2/3", 0.061], ["Te", "2d", "1/3", "2/3", 0.7833]], "relaxed_in": "r²SCAN+rVV10", "starting_structure": "a calculated one from the Open Quantum Materials Database"}, "values": {"energy_to_exchange_two_nearby_atoms_eV": -0.01}, "ground_state": {"method": "r²SCAN+rVV10", "program": "dft", "energy_above_hull_meV_per_atom": 7, "magnetic_order": "none"}, "notes_on_the_results": {"notes": ["The cheapest pair is Bi–Sb1 (4.73 Å), whose exchange takes −0.01 eV. Since that is below zero, the crystal is lower with some atoms exchanged than in this order.", "The mean distance to the atoms that were nearest to each site goes from 3.15 to 3.10 Å with Sb on Bi's site (6 Te, which end at 2.96 to 3.24 Å) and from 3.09 to 3.14 Å with Bi on Sb1's site (6 Te).", "A learned potential (PET-OMat) gave DFT its first guesses, and found no other low minimum by pushing the atoms around this pair, leaving aside any in which it goes back. Also relaxed: Sb2–Te1 (3.58 Å), 0.33 eV higher; Sb2–Te3 (6.18 Å), 0.64 eV higher; Sb1–Te1 (3.01 Å), 0.83 eV higher. That comparison is only on the relaxation's coarser k-points. Further pairs were relaxed only with that potential, which puts Bi–Te2 (3.05 Å), Sb1–Te3 (3.17 Å), Sb1–Te2 (5.76 Å) and 2 more higher, though it can misrank them.", "The remaining notes are on the crystal's structure and ground state.", "The ground state's bands, in r²SCAN+rVV10, touch or overlap only slightly, and that functional can close a real gap.", "Spin–orbit coupling takes the ground state's density of states at the Fermi level from 0.01 to 0.07 per eV per atom."]}, "run_times": {"this_property": ["The learned potential PET-OMat, relaxations of a supercell with an antisite pair (84 atoms, 9 defect positions): 29 s on 16 vCPUs (Intel Xeon).", "r²SCAN+rVV10 relaxation in a fixed cell, 4 runs (84 atoms, 4 k-points): from 61 s (8 steps) to 74 s (4 steps) on 16 vCPUs, summing to 4.5 min.", "r²SCAN+rVV10 relaxation in a fixed cell (84 atoms, 4 k-points, 5 steps): 5 s on one H100 GPU.", "r²SCAN+rVV10 single point, 6 runs (84 atoms, 4 k-points, spin-polarised): 54 to 83 s each on 16 vCPUs, summing to 7.1 min.", "r²SCAN+rVV10 single point, 3 runs (84 atoms): from 5 s (4 k-points, spin-polarised) to 9 s (24 k-points) on one H100 GPU, summing to 19 s.", "r²SCAN+rVV10 single point, 2 runs (12 atoms): 9 s (28 k-points) and 56 s (168 k-points) on 4 vCPUs (AMD EPYC 9R45).", "Together these used 3.3 vCPU-hours and 24 s of an H100.", "Its runs, timed or not, include those on the perfect crystal."]}}